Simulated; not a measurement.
{"formula": "HgZnSe2", "space_group": "Pmn2_1", "property": "Raman spectrum", "method": {"name": "harmonic modes at Γ, from force constants by displacements in r²SCAN+rVV10, and Born charges and Raman tensors by perturbation theory in r²SCAN, with Placzek's formula for a powder's areas at 532 nm and 300 K, off resonance", "program": "The DFT code, with our own scripts for the modes, their symmetries and their areas", "known_error": "In our tests on 40 insulators, half of 110 measured Raman lines were met within 1.4%, and nine in ten within 7%."}, "notes": ["Strongest means of largest area. Widths aren't calculated, and a narrow line may stand taller.", "Only a few kinds of bond are examined in naming a mode's motion, so it may also stretch others.", "Stability away from Γ wasn't calculated.", "The values leave out spin–orbit coupling."], "caution": "Some of these results are doubtful; see the notes after them.", "values": {"lines_allowed_by_symmetry": 21, "strongest_line_cm-1": null, "strongest_line_percent_of_area": null, "strongest_line_efficiency_1e-9_per_cm_per_sr": null, "total_efficiency_1e-9_per_cm_per_sr": null, "lines": [{"frequency_cm-1": 10, "symmetry": "A2", "area_percent_of_strongest": null, "kinetic_energy_and_motion": "Hg 84%, Se 16%"}, {"frequency_cm-1": 27, "symmetry": "B1", "area_percent_of_strongest": null, "kinetic_energy_and_motion": "Se 37%, Hg 33%, Zn 31%"}, {"frequency_cm-1": 29, "symmetry": "A1", "area_percent_of_strongest": null, "kinetic_energy_and_motion": "Hg 63%, Se 26%"}, {"frequency_cm-1": 43, "symmetry": "B2", "area_percent_of_strongest": null, "kinetic_energy_and_motion": "Hg 72%, Se 16%"}, {"frequency_cm-1": 50, "symmetry": "A1", "area_percent_of_strongest": null, "kinetic_energy_and_motion": "Hg 34%, Zn 33%, Se 32%"}, {"frequency_cm-1": 55, "symmetry": "A2", "area_percent_of_strongest": null, "kinetic_energy_and_motion": "Zn 57%, Se 43%"}, {"frequency_cm-1": 112, "symmetry": "B2", "area_percent_of_strongest": null, "kinetic_energy_and_motion": "Hg 59%, Zn 21%, Se 20%"}, {"frequency_cm-1": 122, "symmetry": "A1", "area_percent_of_strongest": null, "kinetic_energy_and_motion": "Se 37%, Zn 36%, Hg 27%"}, {"frequency_cm-1": 143, "symmetry": "B1", "area_percent_of_strongest": null, "kinetic_energy_and_motion": "Se 78%, Hg 20%"}, {"frequency_cm-1": 150, "symmetry": "A1", "area_percent_of_strongest": null, "kinetic_energy_and_motion": "Se 75%, Hg 18%"}, {"frequency_cm-1": 152, "symmetry": "B2", "area_percent_of_strongest": null, "kinetic_energy_and_motion": "Zn 46%, Se 41%"}, {"frequency_cm-1": 156, "symmetry": "A2", "area_percent_of_strongest": null, "kinetic_energy_and_motion": "Se 80%, Hg 16%"}, {"frequency_cm-1": 164, "symmetry": "A1", "area_percent_of_strongest": null, "kinetic_energy_and_motion": "Se 83%"}, {"frequency_cm-1": 175, "symmetry": "B2", "area_percent_of_strongest": null, "kinetic_energy_and_motion": "Se 86%"}, {"frequency_cm-1": 181, "symmetry": "B2", "area_percent_of_strongest": null, "kinetic_energy_and_motion": "Se 53%, Zn 47%; stretches Zn–Se"}, {"frequency_cm-1": 193, "symmetry": "A2", "area_percent_of_strongest": null, "kinetic_energy_and_motion": "Se 61%, Zn 38%; stretches Zn–Se"}, {"frequency_cm-1": 195, "symmetry": "B1", "area_percent_of_strongest": null, "kinetic_energy_and_motion": "Zn 52%, Se 48%; stretches Zn–Se"}, {"frequency_cm-1": 197, "symmetry": "B2", "area_percent_of_strongest": null, "kinetic_energy_and_motion": "Se 84%; stretches Zn–Se"}, {"frequency_cm-1": 200, "symmetry": "A1", "area_percent_of_strongest": null, "kinetic_energy_and_motion": "Se 53%, Zn 47%; stretches Zn–Se"}, {"frequency_cm-1": 216, "symmetry": "B2", "area_percent_of_strongest": null, "kinetic_energy_and_motion": "Se 64%, Zn 36%; stretches Zn–Se"}, {"frequency_cm-1": 217, "symmetry": "A1", "area_percent_of_strongest": null, "kinetic_energy_and_motion": "Se 57%, Zn 43%; stretches Zn–Se"}], "optical_modes_by_where_symmetry_allows_them": {"Raman": "4A2", "Raman and infrared": "7A1 + 3B1 + 7B2"}, "mean_electronic_permittivity": 8.72}, "structure": {"cell": {"a": 4.126, "b": 7.275, "c": 6.785}, "sites": [["Hg", "2a", 0, 0.0999, 0], ["Zn", "2a", 0, 0.4208, 0.4967], ["Se", "2a", 0, 0.1036, 0.6089], ["Se", "2a", 0, 0.4406, 0.134]], "relaxed_in": "r²SCAN+rVV10", "starting_structure": "a calculated one from the Alexandria database"}, "ground_state": {"method": "r²SCAN+rVV10", "program": "dft", "energy_above_hull_meV_per_atom": 33, "magnetic_order": "none"}, "notes_on_the_results": {"notes": ["In r²SCAN+rVV10 the least direct gap is only 0.33 eV, under our limit of 0.7 eV, below which a response of third order depends strongly on the gap, and may not be converged. So the lines' areas are unsettled, and nothing that rests on them counts as a value.", "Its lines under 50 cm⁻¹ aren't counted among the strongest, in the shares or in the efficiencies. They lie close to the laser's own line, and their areas go nearly as the inverse square of an unsure frequency. As calculated, and in percent of the strongest line above 50 cm⁻¹, those areas are 1446 at 10, 44 at 27, 18 at 29, 5 at 43 and 136 at 50 cm⁻¹.", "By the unsettled areas, the line of largest area above 50 cm⁻¹, at 55 cm⁻¹ and of symmetry A2, has an efficiency of 1929 × 10⁻⁹ per cm and steradian, and 35% of the area of all the transverse lines above 50 cm⁻¹. Together, they have 5493 × 10⁻⁹ per cm and steradian.", "The line at 164 cm⁻¹ is 69% as strong as the strongest, so the calculation's error could make them change places.", "In the vibration at 55 cm⁻¹, with the largest move of an atom taken as 0.1 Å, the first-order changes of length include −0.02 to +0.02 Å for Zn–Se (2.43 to 2.48 Å long, and changing most at 2.48).", "For the three strongest lines above 50 cm⁻¹ by the unsettled areas, the sites with at least 15% of the kinetic energy are: Zn (57%) and Se2 (42%) in the A2 line at 55 cm⁻¹; Se2 (83%) in the A1 line at 164 cm⁻¹; Se1 (37%), Zn (36%) and Hg (27%) in the A1 line at 122 cm⁻¹. An element's sites are numbered in the structure's order.", "With a least direct gap of only 0.33 eV in r²SCAN+rVV10, the Raman strengths are rough, and in our test a gap of 1.2 eV gave ZnO the wrong strongest line. They grow fast as a gap narrows, so any error in the gap shows in them, and a laser of 2.33 eV that is near the real gap, or above it, gives other strengths, by resonance.", "The lowest frequency is too near zero to tell whether the crystal would distort, since for such a vibration a real one under 20 cm⁻¹ can't be told from an imaginary one.", "Polar modes are given at their transverse frequencies, with only the Raman area that is scattered within about 15 cm⁻¹ of those. Their longitudinal and oblique waves scatter at other frequencies, up to 229 cm⁻¹, and are left out of the lines, the total and the shares.", "The remaining notes are on the crystal's structure and ground state.", "Another structure of this formula, one from Alexandria in space group I-42d, lies 17 meV per atom below the crystal.", "In r²SCAN+rVV10, a gap as narrow as this crystal's is often half the real one, or less."]}, "run_times": {"this_property": ["r²SCAN+rVV10 finite-difference Γ-point phonons with their ground state (8 atoms, 180 k-points): 72 s on 16 vCPUs (AMD EPYC).", "r²SCAN DFPT permittivity and Born charges with their ground state (8 atoms, 180 k-points, further k-points of its own for the field's response): 52 s on 16 vCPUs (AMD EPYC).", "r²SCAN DFPT Raman tensors and χ⁽²⁾ with their ground state (8 atoms, 96 k-points, 576-point k-mesh for the density and further k-points of its own for the field's response): 15 min on 16 vCPUs (Intel Xeon).", "Together these used 4.5 vCPU-hours."]}}